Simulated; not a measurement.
{"formula": "Ba2Ag3Ga4Al", "space_group": "P-4m2", "property": "relaxed structure and formation energy", "method": {"name": "r²SCAN", "program": "dft", "known_error": "On alloys and other crystals with few anions or none in our tests, it missed measured formation enthalpies by 0.05 eV per atom and volumes by 1.5% on average. Its competing phases and elements may have used any of our builds. Put on one zero, their energies agreed within 0.13 meV per atom in nine of ten, but about one magnetic run in fifty ended in another state."}, "notes": ["A learned potential took the relaxation's first steps, and DFT finished it. No distortion of lower symmetry was looked for, except any that an order of spins or orbitals brings, so the crystal may be unstable against one.", "The hull is built from a list of measured and predicted phases of these elements, in the same method. Most of those were relaxed by a learned potential and then loosely by DFT, which in a few left the potential's cell as it was.", "In our tests the cohesive energies of 22 transition metals missed by 0.4 eV per atom on average, and a compound carries its elements' errors in proportion.", "The states at the Fermi level are averaged over about 0.1 eV.", "A label such as Ag1 counts that element's sites, in the structure's order.", "The formation energy is relative to bcc Ba, fcc Ag, α-Ga and fcc Al.", "Our list of phases has no other structure of this formula, so none was compared."], "structure": {"cell": {"a": 4.533, "c": 11.302}, "sites": [["Ba", "2g", 0, 0.5, 0.2516], ["Ag", "1a", 0, 0, 0], ["Ag", "2g", 0, 0.5, 0.6284], ["Ga", "1c", 0.5, 0.5, 0.5], ["Ga", "1d", 0, 0, 0.5], ["Ga", "2g", 0, 0.5, 0.8724], ["Al", "1b", 0.5, 0.5, 0]], "relaxed_in": "r²SCAN", "before_relaxation": {"source": "a calculated one from the Alexandria database", "space_group": "P-4m2", "cell": {"a": 4.601, "c": 11.271}, "sites": [["Ba", "2g", 0, 0.5, 0.2505], ["Ag", "1a", 0, 0, 0], ["Ag", "2g", 0, 0.5, 0.6287], ["Ga", "1c", 0.5, 0.5, 0.5], ["Ga", "1d", 0, 0, 0.5], ["Ga", "2g", 0, 0.5, 0.8712], ["Al", "1b", 0.5, 0.5, 0]]}}, "values": {"formation_energy_eV_per_atom": -0.331, "energy_above_hull_meV_per_atom": 60, "cohesive_energy_eV_per_atom": 3.09, "band_gap_eV": 0.0, "states_at_fermi_level_per_eV_per_atom": 0.5, "unenhanced_sommerfeld_coefficient_mJ_per_K2_per_mol_of_atoms": 1.17, "density_g_per_cm3": 6.46, "volume_Å3_per_atom": 23.22, "magnetic_order": "none", "dimensions_of_bonding": 3, "is_polar": false, "nearest_neighbours_Å": {"Ag–Ga": 2.69, "Ga–Al": 2.69, "Ba–Ag": 3.48}, "neighbours": {"Ba": "6 Ag (4 at 3.48 and 2 at 3.64 Å), 8 Ga (4 at 3.50 and 4 at 3.61 Å) and 2 Al at 3.64 Å", "Ag1": "4 Ga at 2.69 Å, 4 Al at 3.21 Å and 4 Ba at 3.64 Å [distorted cuboctahedron]", "Ag2": "5 Ga (4 at 2.69 and 1 at 2.76 Å) and 4 Ba at 3.48 Å", "Ga1 and Ga2": "4 Ag at 2.69 Å, 4 Ga at 3.21 Å and 4 Ba at 3.61 Å", "Ga3": "3 Ag (2 at 2.69 and 1 at 2.76 Å), 2 Al at 2.69 Å and 4 Ba at 3.50 Å", "Al": "4 Ga at 2.69 Å, 4 Ag at 3.21 Å and 4 Ba at 3.64 Å [distorted cuboctahedron]"}, "lowest_mixture_of_other_formulas": [{"formula": "BaAgGa3", "space_group": "Cmcm", "share_of_atoms": 0.571, "formation_energy_eV_per_atom": -0.433, "structure_is_by_analogy": true}, {"formula": "BaAg3Al2", "space_group": "Cmcm", "share_of_atoms": 0.3, "formation_energy_eV_per_atom": -0.292, "structure_is_from": "OQMD"}, {"formula": "BaGa2", "space_group": "P6/mmm", "share_of_atoms": 0.086, "formation_energy_eV_per_atom": -0.577, "structure_is_from": "the Materials Project"}, {"formula": "BaAg5", "space_group": "P6/mmm", "share_of_atoms": 0.043, "formation_energy_eV_per_atom": -0.164, "structure_is_from": "the Materials Project"}], "energy_above_that_mixture_meV_per_atom": 60}, "notes_on_the_results": {"notes": ["No lower state came from starting with parallel or opposed spins."]}, "run_times": {"relaxation_and_ground_state": ["The learned potential PET-MAD, first guess at the structure, which DFT may not use (10 atoms): 14 s on 4 vCPUs (AMD EPYC).", "r²SCAN single point, 11 runs: from 10 s (10 atoms, 128 k-points, light settings) to 49 s (20 atoms, 64 k-points, spin-polarised, light settings) on 4 vCPUs (AMD EPYC), summing to 3.8 min.", "r²SCAN single point (20 atoms, 64 k-points, spin-polarised, light settings): 30 s on 16 vCPUs (AMD EPYC).", "r²SCAN relaxation (10 atoms, 192 k-points, 6 steps): 14 s on 16 vCPUs (AMD EPYC).", "r²SCAN single point with band energies (10 atoms, 196 k-points, bands at 93 k-points): 12 s on 16 vCPUs (AMD EPYC).", "Together these used 31 vCPU-minutes."]}}